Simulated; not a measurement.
{"formula": "C12H25Cl3CuN4", "space_group": "R3", "property": "effective masses", "method": {"name": "r²SCAN+rVV10 without spin–orbit coupling or phonons, as the bare bands' conductivity masses, averaged over each edge's carriers at 300 K", "program": "The DFT code and BoltzTraP2 26.3.1"}, "notes": ["A carrier's mass is the harmonic mean over directions.", "The distance to the next band is the least at one k-point, among the states within 0.1 eV of the edge.", "A density-of-states mass is that of one band with both spins which would hold as many carriers.", "The moments are held in their order, which a real crystal may have lost at 300 K. Another order, even of nearly the same energy, can halve or double a heavy mass.", "Values are capped at 50 mₑ. A heavier mass is only rough, and the interpolation's noise can make it far too light.", "Coordinates of k are in the reciprocal axes of the conventional cell.", "The remaining notes are on the crystal's structure and ground state.", "r²SCAN binds monovalent Cu in halides too weakly against divalent Cu and the metal, by 0.3 to 0.5 eV for each Cu atom in our tests against measurement. So it makes the real CuCl, CuBr and CuI unstable, and halides with less Cu too stable.", "Without a U, the gap in r²SCAN+rVV10 of a compound with moments on an open d shell can be several times too narrow.", "r²SCAN+rVV10 can choose the wrong magnetic order, or give one to a crystal that really has none."], "caution": "Some of these results are doubtful; see the notes after them.", "structure": {"cell": {"a": 10.493, "c": 11.993}, "sites": [["N", "3a", 0, 0, 0], ["N", "3a", 0, 0, 0.2121], ["N", "3a", 0, 0, 0.4334], ["N", "3a", 0, 0, 0.6477], ["H", "3a", 0, 0, 0.3051], ["H", "9b", 0.039, 0.8219, 0.4348], ["H", "9b", 0.1013, 0.8748, 0.6217], ["H", "9b", 0.088, 0.8593, 0], ["H", "9b", 0.075, 0.2231, 0.1901], ["H", "9b", 0.1551, 0.7055, 0.8801], ["H", "9b", 0.1957, 0.7582, 0.3138], ["H", "9b", 0.2109, 0.7711, 0.6934], ["H", "9b", 0.1858, 0.4442, 0.1229], ["Cu", "3a", 0, 0, 0.8227], ["C", "9b", 0.0025, 0.8689, 0.0442], ["C", "9b", 0.0329, 0.886, 0.1702], ["C", "9b", 0.1347, 0.1301, 0.6033], ["C", "9b", 0.145, 0.1124, 0.4765], ["Cl", "9b", 0.003, 0.2271, 0.8246]], "relaxed_in": "r²SCAN+rVV10", "starting_structure": "a measured one from the Crystallography Open Database"}, "values": {"electron_mass_mₑ": 15, "electron_masses_by_direction_mₑ": {"in the ab plane": 48, "along c": 6.2}, "electron_density_of_states_mass_mₑ": 8.5, "effective_density_of_conduction_states_at_300_K_per_cm3": 6.2e+20, "conduction_bottom_at": "near k = (0, 0, 1.11)", "distance_to_the_next_conduction_band_of_its_spin_eV": 3.17, "distance_to_the_conduction_bottom_of_the_other_spin_eV": 3.2, "hole_mass_mₑ": 4.5, "hole_masses_by_direction_mₑ": {"in the ab plane": "over 50", "along c": 1.6}, "hole_density_of_states_mass_mₑ": 7.3, "effective_density_of_valence_states_at_300_K_per_cm3": 5e+20, "valence_top_at": "near k = (0, 0.13, 0.49)", "distance_to_the_next_valence_band_of_its_spin_eV": 0.45, "distance_to_the_valence_top_of_the_other_spin_eV": 0.15}, "ground_state": {"method": "r²SCAN+rVV10", "program": "dft", "energy_above_hull_meV_per_atom": 179, "magnetic_order": "ferromagnetic", "kind_of_order_is_decided_in_this_method": false}, "notes_on_the_results": {"notes": ["Holes, whose edge lies at a point near k = (0, 0.13, 0.49): 70 mₑ in the ab plane and 1.56 along c, with a harmonic mean of 4.49. Their density-of-states mass, that of one band with both spins which would hold as many carriers as all their valleys do, is 7.32 mₑ. At the edge's own wavevector, the next band of its spin lies 0.55 eV lower. Among the states within 0.1 eV of the edge, that vertical distance falls to about 0.45 eV. The other spin's edge lies about 0.15 eV lower.", "The gap of these bands, 1.34 eV, is well under HSE06's, 3.01, but HSE06 can overstate the gaps of such compounds, so either may be the nearer.", "The remaining notes are on the crystal's structure and ground state.", "The magnetic order is undecided, since the lowest states are too close to rank with confidence. The spins lie 7.3 Å or more apart and hardly couple, so they would be paramagnetic at all but the lowest temperatures.", "The gap depends on the order: in r²SCAN+rVV10 and on the same k-points, another state, with opposed spins and no net moment, has a gap that is 0.06 eV wider."], "on_the_method": {"known_error": "We have no test on magnets or on crystals of molecules or on bands as narrow as its electrons' and holes', whose masses depend strongly on the functional, and whose real carriers often hop as small polarons."}}, "run_times": {"this_property": ["r²SCAN+rVV10 single point with band energies, 6 runs (45 atoms, 128 k-points, spin-polarised): from 18 s (bands at 2 k-points) to 1.9 min (bands at 320 k-points) on 16 vCPUs (AMD EPYC), summing to 6.4 min.", "BoltzTraP2, band interpolation and Boltzmann transport (45 atoms, 5 bands, 448 irreducible k-points): 3 s on 4 vCPUs (AMD EPYC).", "Together these used 1.7 vCPU-hours."]}}